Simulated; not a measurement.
{"formula": "SnGe3Se4", "space_group": "Pm", "property": "second-order optical susceptibility", "method": {"name": "r²SCAN perturbation theory to third order, for the electrons at low frequency with the ions held, on the structure from r²SCAN+rVV10", "program": "The DFT code, with our own scripts for the figures over directions", "known_error": "In our tests on CdTe, ZnGeP₂, GaAs and ZnO, whose gaps in r²SCAN are under 1.5 eV, the largest entries were 1.2, 1.2, 1.35 and 3.2 times those measured with infrared light (ZnO's by Zu et al., arXiv:2304.14532), and a smaller entry was far rougher."}, "notes": ["The response has local fields but no excitons, and keeps r²SCAN's own gap, which is about 1.0 eV on its k-mesh, though a mesh can miss the band edges.", "d is half of χ⁽²⁾, in Voigt's notation with x, y and z along a, b and c. Symmetry, and Kleinman's at low frequency, gives the entries that aren't listed, and all change sign in the inverted crystal.", "A powder's d is Kurtz and Perry's root mean square over orientations, which ignores phase matching. The largest d is a size, without its sign.", "Where a cation has a lone pair, as Pb, Bi and Sn can, r²SCAN can greatly overstate the polar distortion, as it did in PbTiO₃ and Sn₂P₂S₆.", "The values leave out spin–orbit coupling."], "caution": "The crystal's structure or ground state is in some doubt; see the notes after the results.", "values": {"powder_d_pm_per_V": 54.7, "largest_d_with_pump_and_harmonic_polarised_alike_pm_per_V": 91.1, "light_polarised_for_that_d": "at θ = 85° from z and φ = 131° from x", "d_pm_per_V": {"d12": 69.1, "d11": 44.2, "d33": -19.7, "d31": -17.0, "d32": -1.71, "d13": 1.56}, "refractive_indices_for_light_polarised": {"at θ = 53° from z and φ = 180° from x": 3.573, "at θ = 37° from z and φ = 0° from x": 3.67, "along b": 3.788}, "miller_ratio_pm_per_V": 0.028}, "structure": {"cell": {"a": 4.566, "b": 3.876, "c": 11.079, "beta": 90.21}, "sites": [["Sn", "1a", 0, 0, 0], ["Ge", "1a", 0.2715, 0, 0.5082], ["Ge", "1b", 0.5188, 0.5, 0.265], ["Ge", "1b", 0.7759, 0.5, 0.757], ["Se", "1a", 0.4085, 0, 0.7345], ["Se", "1a", 0.8878, 0, 0.2455], ["Se", "1b", 0.4122, 0.5, 0.0387], ["Se", "1b", 0.9045, 0.5, 0.5341]], "relaxed_in": "r²SCAN+rVV10", "starting_structure": "a calculated one from the Open Quantum Materials Database"}, "ground_state": {"method": "r²SCAN+rVV10", "program": "dft", "energy_above_hull_meV_per_atom": 30, "magnetic_order": "none"}, "notes_on_the_results": {"notes": ["Miller's ratio is the powder's d over the cube of the mean linear susceptibility. The run bounds its own numerical error at 0.03 pm/V in an entry of d.", "The remaining notes are on the crystal's structure and ground state.", "At its size, the gap in r²SCAN+rVV10 is typically 20 to 40% too narrow, by our tests, and can be under half the real one."]}, "run_times": {"this_property": ["r²SCAN DFPT Raman tensors and χ⁽²⁾ with their ground state (8 atoms, 60 k-points, 840-point k-mesh for the density and further k-points of its own for the field's response): 18 min on 16 vCPUs (Intel Xeon)."]}}